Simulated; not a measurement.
{"reaction": "Ca(dmp)2 → Ca(dmp) + dmp", "what": "Loss of dmp from bis(3-dimethylaminopropyl)calcium as a radical, in the gas", "ligands": {"dmp": "3-dimethylaminopropyl"}, "about": "Each species is calculated as one uncharged molecule in vacuum, in its lowest form found, whatever its form in a real solid, liquid or vapour. Molecules are chosen to fill series, and some have never been made.", "series": ["Loss of dmp from M(dmp)2 as a radical, in the gas", "Loss of X from CaX2 as a radical, in the gas"], "method": {"program": "The DFT code, in Gaussian basis sets, with all electrons and scalar relativity (X2C).", "structures": "Shapes, conformers and spins were searched with the learned potential OrbMol-v2. The lowest few of each spin were then relaxed in PBE0-D3(BJ), which also gave the harmonic vibrations. That used x2c-TZVPPall on C and H, and the energies' basis on other atoms.", "energies": "Single points on those structures, each with a search for lower electronic states, in x2c-TZVPPall (quadruple zeta from K on) with added diffuse functions, and with no counterpoise correction. Open shells are unrestricted, and so is a singlet where that lowers it. Each species has the spin that is lowest in ωB97M-V, which is the main method. ωB97M(2) is a double hybrid.", "CCSD(T)": "On restricted Hartree–Fock orbitals, in x2c-TZVPPall, plus MP2's change on going to x2c-QZVPPall with added diffuse functions. Hf to Hg instead have cc-pwCVTZ-PP and cc-pwCVQZ-PP, with core potentials. The valence is correlated, with any shells just under it, and the rest is frozen. It isn't extrapolated to a complete basis.", "thermal_terms": "An ideal gas at 1 bar, of rigid rotors with PBE0-D3(BJ)'s unscaled harmonic vibrations. The entropy of modes under about 100 cm⁻¹ is damped by Grimme's formula. Only one conformer counts, so entropies and free energies of floppy molecules are rough. All the methods share these terms, and the spin–orbit shift.", "charges_and_bond_orders": "Intrinsic charges and spin populations come from the DFT code's own form of intrinsic atomic orbitals, and bond orders are Wiberg–Mayer indices in similar orbitals.", "spin_orbit_coupling": "Only degenerate radicals' first-order lowering is counted, from their PBE0 orbitals, or for a free atom from the DFT code's built-in PBE atom."}, "check_against_measurements": "This reaction counts as unchecked, as the check had too few cases like it. On 36 measured main-group bond enthalpies (nearly all to H, halogens or alkyls, and none of them to Ga or In), ωB97M-V is off by a mean of 10 kJ/mol (3.1%), and passes the marks that were set beforehand.", "check_of_the_search": "Of 139 random reactions that were searched again, with 2.5 times the effort and other random starts, 0 of 263 species and 2 of 32 saddles came out over 4 kJ/mol lower. The largest fall in a barrier was 41 kJ/mol (13%). The reaction enthalpies moved by a mean of 0.1 kJ/mol (0.04%). That leaves out 1 whose repeat hadn't ended.", "products_less_reactants": {"enthalpy_at_298_K_kJ_per_mol": {"ωB97M-V": 289.2, "PBE0-D3(BJ)": 261.0, "r²SCAN-D4": 249.5, "ωB97M(2)": 275.9, "CCSD(T)": 287.1}, "agreement": "The 5 values agree on its sign. They span 40 kJ/mol, or 14% of ωB97M-V's.", "its_parts_kJ_per_mol": {"ωB97M-V electronic energy": 295.5, "spin–orbit shift": 0.0, "PBE0-D3(BJ) zero-point energy": -5.9, "heating to 298 K": -0.3}, "PBE0-D3(BJ)_entropy_at_298_K_J_per_mol_K": 204, "ωB97M-V_Gibbs_energy_at_1_bar_kJ_per_mol": {"298 K": 228, "500 K": 184, "700 K": 140}, "D3(BJ)_dispersion's_part_of_PBE0's_value_kJ_per_mol": 20.8}, "the_broken_bond_in_PBE0-D3(BJ)": {"ligand": "dmp", "binds": "by 2 of its 2 possible donor atoms", "distances_Å": {"Ca–C": 2.462, "Ca–N": 2.492}, "sum_of_those_bonds'_orders": 0.44, "ligand's_intrinsic_charge_e": -0.84, "ligand's_Bader_charge_e": -0.77, "electronic_energy_to_part_the_unrelaxed_fragments_kJ_per_mol": 325, "their_relaxation_afterwards_kJ_per_mol": {"the rest": -3, "the ligand": -55}}, "ceilings_on_the_rate": {"method": "A rough ceiling, as no path was searched: the equilibrium constant, times the rate at which the two products would rejoin if every collision of hard spheres 5 Å across did so, and at most kT/h. A barrier to rejoining, a change of spin or the need to line up makes the real rate lower, perhaps by powers of ten. It's the forward rate alone, in the high-pressure limit, so a small molecule at a reactor's pressure can be far slower, and a surface far faster. The rates aren't checked against measurements, and an error of 10 kJ/mol changes one 8-fold at 300 °C. The methods share their entropies, whose error can be tenfold too, and isn't in the spread.", "200 °C": {"log10_of_the_rate_per_s": {"ωB97M-V": -11.2, "PBE0-D3(BJ)": -8.1, "r²SCAN-D4": -6.9, "ωB97M(2)": -9.8, "CCSD(T)": -11.0}, "spread_across_methods_in_powers_of_ten": 4.4, "in_ωB97M-V": {"set_by": "the products' parting", "ΔH_kJ_per_mol": 287, "log10_of_the_prefactor_of_exp(−ΔH/RT)_per_s": 20.5}}, "300 °C": {"log10_of_the_rate_per_s": {"ωB97M-V": -5.6, "PBE0-D3(BJ)": -3.0, "r²SCAN-D4": -2.0, "ωB97M(2)": -4.4, "CCSD(T)": -5.4}, "spread_across_methods_in_powers_of_ten": 3.6, "in_ωB97M-V": {"set_by": "the products' parting", "ΔH_kJ_per_mol": 286, "log10_of_the_prefactor_of_exp(−ΔH/RT)_per_s": 20.5}}, "400 °C": {"log10_of_the_rate_per_s": {"ωB97M-V": -1.6, "PBE0-D3(BJ)": 0.5, "r²SCAN-D4": 1.4, "ωB97M(2)": -0.6, "CCSD(T)": -1.5}, "spread_across_methods_in_powers_of_ten": 3.1, "in_ωB97M-V": {"set_by": "the products' parting", "ΔH_kJ_per_mol": 285, "log10_of_the_prefactor_of_exp(−ΔH/RT)_per_s": 20.5}}}, "species": [{"species": "Ca(dmp)2", "name": "bis(3-dimethylaminopropyl)calcium", "formula": "C10H24CaN2", "spin": "singlet", "starts_relaxed": {"by the learned potential": 32, "by DFT, until clearly higher": 2}, "in_PBE0-D3(BJ)": {"bonds_to_the_centre": [{"ligand": "dmp", "count": 2, "binds": "by 2 of its 2 possible donor atoms", "distances_Å": {"Ca–C": 2.462, "Ca–N": 2.492}, "sum_of_those_bonds'_orders": 0.44, "ligand's_intrinsic_charge_e": -0.84}], "angles_degrees": {"C–Ca–C": [154], "C–Ca–N": [77, 117, 120], "N–Ca–N": [114]}, "centre's_charge_e": {"intrinsic": 1.67, "Bader": 1.54}, "dipole_moment_D": 4.37, "highest_filled_level_eV": -4.2, "orbital_gap_eV": 3.72, "zero_point_energy_kJ_per_mol": 866.2, "entropy_at_298_K_J_per_mol_K": 563, "strongest_harmonic_infrared_bands_[cm⁻¹,km/mol]": [[858, 131], [2926, 140], [2960, 299], [2989, 238], [3055, 157]], "atoms_Å": "Ca 0.000 0.000 0.000; C -1.512 0.764 -1.787; C -1.232 2.256 -1.976; C -0.909 2.988 -0.679; N 0.272 2.476 0.041; C 0.387 3.109 1.343; C 1.494 2.690 -0.722; H -2.531 0.661 -1.370; H -1.566 0.281 -2.769; H -0.401 2.400 -2.678; H -2.064 2.824 -2.423; H -0.778 4.069 -0.856; H -1.760 2.880 0.004; H -0.522 2.934 1.922; H 0.531 4.197 1.260; H 1.236 2.694 1.890; H 1.442 2.167 -1.677; H 1.662 3.757 -0.929; H 2.350 2.309 -0.162; C 1.754 -1.450 0.943; C 1.086 -2.247 2.065; C 0.054 -1.447 2.852; N -1.067 -0.929 2.046; C -1.886 -0.025 2.835; C -1.890 -2.008 1.520; H 2.352 -2.131 0.326; H 2.495 -0.772 1.404; H 0.602 -3.143 1.659; H 1.782 -2.637 2.826; H -0.353 -2.040 3.689; H 0.550 -0.575 3.293; H -1.274 0.794 3.215; H -2.686 0.391 2.219; H -2.345 -0.532 3.697; H -2.317 -2.623 2.326; H -1.296 -2.660 0.878; H -2.709 -1.594 0.930"}}, {"species": "Ca(dmp)", "name": "(3-dimethylaminopropyl)calcium", "formula": "C5H12CaN", "spin": "doublet", "⟨S²⟩_in_ωB97M-V": 0.752, "starts_relaxed": {"by the learned potential": 24, "by DFT, until clearly higher": 1}, "in_PBE0-D3(BJ)": {"bonds_to_the_centre": [{"ligand": "dmp", "count": 1, "binds": "by 2 of its 2 possible donor atoms", "distances_Å": {"Ca–C": 2.382, "Ca–N": 2.497}, "sum_of_those_bonds'_orders": 0.5, "ligand's_intrinsic_charge_e": -0.89}], "angles_degrees": {"C–Ca–N": [76]}, "centre's_charge_e": {"intrinsic": 0.89, "Bader": 0.76}, "centre's_intrinsic_spin_population": 0.85, "dipole_moment_D": 3.51, "highest_filled_level_eV": -3.26, "orbital_gap_eV": 1.94, "zero_point_energy_kJ_per_mol": 433.7, "entropy_at_298_K_J_per_mol_K": 398, "strongest_harmonic_infrared_bands_[cm⁻¹,km/mol]": [[867, 49], [1498, 53], [2980, 134], [2993, 146], [3088, 41]], "atoms_Å": "Ca 0.000 0.000 0.000; C 2.293 -0.439 0.474; C 3.169 0.580 -0.249; C 2.520 1.954 -0.324; N 1.205 1.951 -0.990; C 1.332 1.629 -2.404; C 0.559 3.247 -0.837; H 2.366 -0.260 1.561; H 2.685 -1.451 0.324; H 3.397 0.236 -1.263; H 4.154 0.738 0.217; H 2.354 2.321 0.695; H 3.175 2.684 -0.826; H 1.987 2.344 -2.923; H 0.348 1.655 -2.879; H 1.750 0.630 -2.532; H -0.429 3.231 -1.302; H 0.438 3.478 0.222; H 1.149 4.050 -1.302"}}, {"species": "dmp", "name": "3-dimethylaminopropyl radical", "formula": "C5H12N", "smiles": "[CH2]CCN(C)C", "spin": "doublet", "⟨S²⟩_in_ωB97M-V": 0.753}], "run_times": ["search over shapes, conformers and spins, with the learned potential OrbMol-v2, 3 runs (18 to 37 atoms): 28 to 350 s each on 4 vCPUs (AMD EPYC, Intel Xeon).", "PBE0-D3(BJ) relaxations and vibrations, in the DFT code (37 atoms): 379 s on 16 vCPUs (AMD EPYC).", "single points in four functionals, with PBE0's charges and bond orders, in the DFT code (37 atoms): 159 s on 16 vCPUs (AMD EPYC).", "PBE0-D3(BJ) relaxations and vibrations, in the DFT code, 2 runs (18 to 19 atoms): 72 to 181 s each on 8 vCPUs (AMD EPYC).", "single points in four functionals, with PBE0's charges and bond orders, in the DFT code, 2 runs (18 to 19 atoms): 45 to 296 s each on 8 vCPUs (AMD EPYC).", "CCSD(T) in a triple-zeta basis, and MP2 in a quadruple-zeta one, in the DFT code (37 atoms): 65 s on one H200.", "CCSD(T) in a triple-zeta basis, and MP2 in a quadruple-zeta one, in the DFT code, in which at least one calculation stopped for want of memory (19 atoms): 270 s on 16 vCPUs (AMD EPYC).", "CCSD(T) in a triple-zeta basis, and MP2 in a quadruple-zeta one, in the DFT code (19 atoms): 1,003 s on 32 vCPUs (AMD EPYC).", "CCSD(T) in a triple-zeta basis, and MP2 in a quadruple-zeta one, in the DFT code (18 atoms): 506 s on 16 vCPUs (AMD EPYC).", "PBE0-D3(BJ) single points of the two unrelaxed fragments, in the DFT code (19 atoms): 12 s on 8 vCPUs (AMD EPYC)."]}